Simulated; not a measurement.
{"formula": "LaSb3Se6", "space_group": "P2_1/m", "property": "band gap under pressure", "method": {"name": "r²SCAN+rVV10, from cells of slightly less and more volume with the shape and atoms relaxed, at 0 K", "program": "dft", "known_error": "In our tests of r²SCAN on nine mostly stiff crystals without moments, the gap's dE/d ln V was on average 1.0 eV from the measured one and its dE/dP 7 meV per GPa, though a soft crystal's error per GPa can be many times that."}, "notes": ["Its molecules, chains or layers are only weakly bound to one another, so the modulus, and any slope per GPa, is rough.", "The slopes leave out spin–orbit coupling, which can change them.", "The remaining notes are on the crystal's structure and ground state.", "Without spin–orbit coupling, a narrow gap in r²SCAN+rVV10 of a compound of Sb, Te, Hg or Tl can be too wide as well as too narrow."], "caution": "Some of these results are doubtful; see the notes after them.", "values": {"gap_slope_with_pressure_meV_per_GPa": -2.1, "gap_slope_with_log_volume_eV": 0.06, "least_direct_gap_slope_with_log_volume_eV": -1.42, "hydrostatic_bulk_modulus_GPa": 28.7}, "structure": {"cell": {"a": 12.134, "b": 4.048, "c": 12.12, "beta": 104.7}, "sites": [["La", "2e", 0.1874, 0.25, 0.0328], ["Sb", "2e", 0.3384, 0.25, 0.4347], ["Sb", "2e", 0.5984, 0.25, 0.1517], ["Sb", "2e", 0.9625, 0.25, 0.6946], ["Se", "2e", 0.1252, 0.25, 0.4639], ["Se", "2e", 0.2521, 0.25, 0.7936], ["Se", "2e", 0.5982, 0.25, 0.4157], ["Se", "2e", 0.6133, 0.25, 0.9392], ["Se", "2e", 0.776, 0.25, 0.7639], ["Se", "2e", 0.9669, 0.25, 0.1176]], "relaxed_in": "r²SCAN+rVV10", "starting_structure": "a calculated one from the Open Quantum Materials Database"}, "ground_state": {"method": "r²SCAN+rVV10", "program": "dft", "energy_above_hull_meV_per_atom": 10, "band_gap_eV": 0.87, "band_gap_with_spin_orbit_eV": 0.8, "magnetic_order": "none"}, "notes_on_the_results": {"notes": ["With 2% less and more volume (steps of 0.02 in ln V), and the shape and atoms relaxed, the pressure changes by +0.63 and −0.52 GPa, which is a bulk modulus of 28.7 GPa. Each 1% of volume changes a by 0.22%, b by 0.15% and c by 0.54%, and the angles too.", "The r²SCAN+rVV10 gap changes by 0 meV when squeezed and by +2 meV when stretched, so dE/d ln V is 0.06 eV and dE/dP is −2.1 meV per GPa. The two sides differ, so that slope is rough.", "The least direct gap changes by +30 meV when squeezed and by −27 meV when stretched, so its dE/d ln V is −1.42 eV and its dE/dP is 49.5 meV per GPa.", "A slope of under 1 eV in the volume is within the method's error, so even its sign is unsure."]}, "run_times": {"this_property": ["r²SCAN+rVV10 relaxation in a fixed cell, 9 runs (20 atoms, 81 k-points): from 30 s (4 steps) to 66 s (7 steps) on 16 vCPUs (AMD EPYC), summing to 6.7 min.", "r²SCAN+rVV10 single point with band energies, 3 runs (20 atoms, 48 k-points, bands at 53 k-points): 19 to 20 s each on 16 vCPUs (AMD EPYC), summing to 59 s.", "Together these used 2.1 vCPU-hours."]}}